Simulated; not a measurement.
{"formula": "InSb2Se4Br", "space_group": "C2/m", "property": "relaxed structure and ground state", "method": {"name": "vdW-DF3-opt2", "program": "VASP 6.6.1", "in_general": "The crystal is relaxed with density functional theory in VASP, a plane-wave PAW code, using vdW-DF3-opt2, a nonlocal van der Waals functional, with spin. DFT starts from a learned potential's guess (PET-MAD or PET-OMat) where that lies near the starting structure, and from the starting structure too where the guess goes far. A few collinear magnetic orders are tried wherever a moment survives, and the relaxation keeps the starting symmetry unless such an order lowers it. All this is at 0 K, for perfectly ordered crystals, without zero-point energy, spin–orbit coupling or a Hubbard U. VASP gives the energies, forces and stresses, and our own optimiser moves the atoms and the cell, with the stress corrected for the finite cutoff."}, "values": {"volume_Å3_per_atom": 27.49, "density_g_per_cm3": 5.69, "formation_energy_eV_per_atom": -0.414, "band_gap_eV": 0.92, "least_direct_gap_eV": 1.01, "magnetic_order": "none"}, "structure": {"cell": {"a": 20.828, "b": 4.033, "c": 11.928, "beta": 118.6}, "sites": [["In", "4i", 0.1618, 0, 0.4357], ["Sb", "4i", 0.2042, 0, 0.0973], ["Sb", "4i", 0.4511, 0, 0.2243], ["Se", "4i", 0.037, 0, 0.21], ["Se", "4i", 0.178, 0, 0.8559], ["Se", "4i", 0.2857, 0, 0.6573], ["Se", "4i", 0.4019, 0, 0.9732], ["Br", "4i", 0.3981, 0, 0.4681]], "relaxed_in": "vdW-DF3-opt2", "starting_structure": "a measured one from the Crystallography Open Database", "before_relaxation": {"space_group": "C2/m", "cell": {"a": 20.772, "b": 4.002, "c": 11.939, "beta": 118.14}, "sites": [["In", "4i", 0.1627, 0, 0.44], ["Sb", "4i", 0.2023, 0, 0.092], ["Sb", "4i", 0.4529, 0, 0.2226], ["Se", "4i", 0.0384, 0, 0.2147], ["Se", "4i", 0.1798, 0, 0.859], ["Se", "4i", 0.2879, 0, 0.6554], ["Se", "4i", 0.4028, 0, 0.9772], ["Br", "4i", 0.3956, 0, 0.4654]]}}, "measured": ["Measured at an unlisted temperature: a = 20.772 Å, b = 4.002 Å, c = 11.939 Å and β = 118.14° (Wang and Hwu, Chemistry of Materials, 2007; COD 4001461). The relaxed volume is 0.5% larger. In the measured cell, the relaxed fractional coordinates put every atom within 0.06 Å of its measured place."], "notes_on_the_results": {"notes": ["Relaxed InSb₂Se₄Br: space group C2/m, 16 atoms in the primitive cell, 27.49 Å³ per atom, 5.69 g/cm³", "Neighbours: In has 4 Se (1 at 2.67, 1 at 2.70 and 2 at 2.77 Å) and 2 Br at 2.88 Å [InSe₄Br₂ octahedron]. Sb1 has 7 Se (5 at 2.66 to 3.01 and 2 at 3.48 Å). Sb2 has 5 Se (1 at 2.66, 2 at 2.75 and 2 at 3.12 Å). Se1 has 1 In at 2.70 Å and 2 Sb at 2.75 Å. Se2 has 5 Sb (1 at 2.66, 2 at 3.01 and 2 at 3.12 Å). Se3 has 3 In (1 at 2.67 and 2 at 2.77 Å) and 2 Sb at 3.48 Å. Se4 has 3 Sb (1 at 2.66 and 2 at 2.81 Å). Br has 2 In at 2.88 Å (89° apart). The shortest In–In distance is 3.81 Å.", "The strongest bonds, judged by their lengths, form layers, and the shortest contact between those is Se–Se at 3.37 Å.", "Formation energy: −0.414 eV per atom, from tetragonal In (space group I4/mmm), rhombohedral Sb (space group R-3m), trigonal Se (space group P3_121) and solid Br₂ (space group Cmce).", "Magnetism: no moments survive from a start with parallel spins.", "Band gap (vdW-DF3-opt2): 0.92 eV, indirect, from a point near k = (0.41, 0, 0.12) to a point near k = (0.6, 0, −0.5). At their nearest, the two edges' k-points lie 0.27 Å⁻¹ apart. The least direct gap is 1.01 eV, at a point near k = (0.52, 0, −0.53). Here k is in the reciprocal axes of the conventional cell."]}, "run_times": {"this_calculation": ["VASP, vdW-DF3-opt2 single point (16 atoms, 15 k-points, spin-polarised, light settings): 72 s on 32 vCPUs (AMD EPYC).", "The learned potential PET-OMat, finite-difference Hessian to precondition DFT's relaxation, 2 runs (16 atoms): 9 to 10 s each on 4 vCPUs (AMD EPYC).", "VASP, vdW-DF3-opt2 relaxation, 2 runs (16 atoms): 4.2 min (60 k-points, 3 steps) and 5.6 min (15 k-points, 8 steps) on 32 vCPUs (AMD EPYC).", "VASP, vdW-DF3-opt2 single point with band energies (16 atoms, 24 k-points, bands at 163 k-points): 8.7 min on 32 vCPUs (Intel Xeon).", "Together these used 11 vCPU-hours."]}}